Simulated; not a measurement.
{"formula": "Eu5(BO3)3F", "space_group": "Pnma", "property": "relaxed structure and formation energy", "method": {"name": "r²SCAN", "program": "dft", "known_error": "On oxides and halides in our tests, it missed measured formation enthalpies by 0.07 eV per atom and volumes by 1% on average. Its competing phases and elements may have used any of our builds. Put on one zero, their energies agreed within 0.13 meV per atom in nine of ten, but about one magnetic run in fifty ended in another state."}, "notes": ["A learned potential took the relaxation's first steps, and DFT finished it. No distortion of lower symmetry was looked for, except any that an order of spins or orbitals brings, so the crystal may be unstable against one.", "The hull is built from a list of measured and predicted phases of these elements, in the same method. Most of those were relaxed by a learned potential and then loosely by DFT, which in a few left the potential's cell as it was.", "A label such as Eu1 counts that element's sites, in the structure's order.", "Our list of phases has no other structure of this formula, so none was compared.", "r²SCAN can make the volume of a compound of divalent Eu 5% too small.", "r²SCAN can choose the wrong magnetic order, or give one to a crystal that really has none."], "caution": "Some of these results are doubtful; see the notes after them.", "values": {"formation_energy_eV_per_atom": -3.12, "energy_above_hull_meV_per_atom": 16, "cohesive_energy_eV_per_atom": 6.23, "band_gap_eV": 0.35, "gap_is_direct": true, "least_direct_gap_eV": 0.35, "density_g_per_cm3": 6.45, "volume_Å3_per_atom": 13.65, "magnetic_order": "ferromagnetic", "kind_of_order_is_decided_in_this_method": true, "net_moment_μB_per_formula_unit": 35.0, "dimensions_of_bonding": 3, "is_polar": false, "nearest_neighbours_Å": {"B–O": 1.37, "Eu–F": 2.41, "Eu–O": 2.43}, "neighbours": {"Eu1": "1 F at 2.41 Å and 7 O at 2.43 to 2.72 Å", "Eu2": "9 O at 2.45 to 3.07 Å", "Eu3": "1 F at 2.44 Å and 6 O at 2.49 to 2.81 Å [1 more O at 3.52 Å]", "B1 and B2": "3 O at 1.37 to 1.39 Å", "O1, O2 and O3": "1 B at 1.37 to 1.39 Å and 5 Eu at 2.43 to 2.87 Å", "O4": "1 B at 1.38 Å and 4 Eu (2 at 2.49, 1 at 2.70 and 1 at 3.07 Å)", "O5": "1 B at 1.38 Å and 3 Eu (1 at 2.45, 1 at 2.49 and 1 at 2.51 Å)", "O6": "1 B at 1.39 Å and 4 Eu at 2.55 to 2.72 Å", "F": "3 Eu (1 at 2.41 and 2 at 2.44 Å)"}, "shortest_distances_of_other_pairs_Å": {"Eu–B": 2.9, "Eu–Eu": 3.59}, "lowest_mixture_of_other_formulas": [{"formula": "Eu5O(BO3)3", "space_group": "Cm", "share_of_atoms": 0.882, "formation_energy_eV_per_atom": -3.099, "structure_is_by_analogy": true}, {"formula": "Eu3F7", "space_group": "Pnma", "share_of_atoms": 0.079, "formation_energy_eV_per_atom": -4.212, "structure_is_by_analogy": true}, {"formula": "EuB6", "space_group": "Pm-3m", "share_of_atoms": 0.021, "formation_energy_eV_per_atom": -0.55, "structure_is_from": "the Materials Project"}, {"formula": "Eu3BO5", "space_group": "Pnma", "share_of_atoms": 0.018, "formation_energy_eV_per_atom": -3.172, "structure_is_by_analogy": true}], "energy_above_that_mixture_meV_per_atom": 16}, "structure": {"cell": {"a": 7.169, "b": 14.008, "c": 9.789}, "sites": [["Eu", "4c", 0.2153, 0.25, 0.0203], ["Eu", "8d", 0.028, 0.6125, 0.2537], ["Eu", "8d", 0.2526, 0.12, 0.3734], ["B", "4c", 0.2198, 0.25, 0.6113], ["B", "8d", 0.1996, 0.0387, 0.0605], ["O", "4c", 0.0566, 0.25, 0.5381], ["O", "4c", 0.2176, 0.25, 0.7532], ["O", "4c", 0.3881, 0.25, 0.5445], ["O", "8d", 0.094, 0.0919, 0.1509], ["O", "8d", 0.22, 0.0456, 0.6034], ["O", "8d", 0.2208, 0.0677, 0.9261], ["F", "4c", 0.3783, 0.25, 0.2358]], "relaxed_in": "r²SCAN", "before_relaxation": {"source": "a calculated one from the Materials Project", "space_group": "Pnma", "cell": {"a": 7.23, "b": 14.16, "c": 9.867}, "sites": [["Eu", "4c", 0.2131, 0.25, 0.0196], ["Eu", "8d", 0.0289, 0.612, 0.2529], ["Eu", "8d", 0.249, 0.1198, 0.3735], ["B", "4c", 0.2178, 0.25, 0.6115], ["B", "8d", 0.1996, 0.0387, 0.0611], ["O", "4c", 0.0547, 0.25, 0.538], ["O", "4c", 0.2159, 0.25, 0.7533], ["O", "4c", 0.3861, 0.25, 0.5444], ["O", "8d", 0.0906, 0.0903, 0.1515], ["O", "8d", 0.2174, 0.0447, 0.6035], ["O", "8d", 0.2217, 0.0687, 0.9274], ["F", "4c", 0.376, 0.25, 0.2352]]}}, "notes_on_the_results": {"notes": ["Through its 7 O and 1 F, Eu1 shares faces with 4 Eu, edges with 4 Eu and 2 B, and corners with 6 Eu and 3 B. Through its 9 O, Eu2 shares faces with 5 Eu, edges with 4 Eu and 3 B, and corners with 5 Eu and 3 B. Through its 6 O and 1 F, Eu3 shares a face with 1 Eu, edges with 6 Eu and 2 B, and corners with 6 Eu and 2 B. Through its 3 O, B1 shares edges with 6 Eu, and corners with 3 Eu. Through its 3 O, B2 shares edges with 3 Eu, and corners with 5 Eu.", "The formation energy is relative to distorted bcc Eu (antiferromagnetic in r²SCAN), α-rhombohedral B, O₂ molecules and F₂ molecules.", "The relaxed crystal is itself among the listed phases, one from the Materials Project, and the Materials Project or the COD lists a sample in its space group.", "Going by its formulas, the lowest mixture of competing phases holds more trivalent Eu than the crystal does. r²SCAN binds that ion too weakly, and so puts the crystal too low against that mixture.", "The band gap is direct, at Γ. Both edges of the gap belong to the majority spin. r²SCAN puts europium's filled 4f states too high, so the real gap may be much wider than r²SCAN's."]}, "run_times": {"relaxation_and_ground_state": ["The learned potential PET-OMat, first guess at the structure, which DFT may not use (72 atoms): 21 s on 4 vCPUs (AMD EPYC).", "r²SCAN single point, 93 runs (spin-polarised): from 20 s (72 atoms, 12 k-points, light settings) to 3.5 min (72 atoms, 54 k-points) on 16 vCPUs, summing to 99 min.", "r²SCAN relaxation (72 atoms, 16 k-points, spin-polarised, 5 steps): 2.2 min on 16 vCPUs (Intel Xeon).", "r²SCAN single point with band energies, 2 runs (72 atoms, 54 k-points, spin-polarised): 2.8 min (bands at 4 k-points) and 4.3 min (bands at 57 k-points) on 16 vCPUs (Intel Xeon).", "Together these used 29 vCPU-hours."]}}